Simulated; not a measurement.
{"material": "amorphous Zr₂Al₂O₇", "defect": "interstitial B", "method": "These results are calculated by density functional theory, in the hybrid HSE06 unless a key names another functional. The film is modelled by 6 periodic cells, with no surface, which were chosen from 8 for a low energy and a wide gap. First the learned potential PET-MAD-S 1.6 quenched them from the melt at about 60 K/ps, with springs to keep hot anions from pairing. r²SCAN then aged each by keeping whichever of over 100 local disturbances lowered it, and r²SCAN+rVV10 relaxed it to zero stress. Plain r²SCAN then relaxed its atoms once more. Each site is a random hollow of a cell. The film only relaxes about the defect, and isn't melted or annealed with it, so an impurity that was there during growth may be bonded otherwise. The search can move the defect by a bond or more, and to another place at each charge. Our plane-wave PAW DFT code relaxed each charge at fixed volume and spin, first in r²SCAN (500 eV) from distorted starts and from the neighbouring charges' structures, and then in HSE06 (450 eV) from the best of those, at Γ. Spin–orbit coupling and zero-point motion are left out. Charged cells have Kumagai and Oba's correction, and vertical levels that of Gake et al., both in our own code, with the film's dielectric constants from perturbation theory in r²SCAN, at Γ in one to three of its cells.", "known_error": "In our tests, mostly on vacancies, H and main-group guests in oxides and nitrides, a site's thermodynamic level in HSE06 moved by 0.05 eV in VASP at the same structures (root mean square), by 0.2 in a cell four times as large, and by 0.2 with 60% more starts, which moved a mean of six sites by 0.1. Most hardly moved, and a few by 1 eV or more. Those starts moved HSE06's vertical levels by 0.4 eV, and formation energies in both HSE06 and r²SCAN by 0.2, apart from two sites in Si₃N₄. Where we compared them, HSE06's gaps of such cells lay from about 1.5 eV under measured ones (SiO₂ and AlN) to about 1 over (Nb₂O₅), so whether a level near an edge is in a real film's gap isn't settled.", "check_against_measurements": "In HSE06, eleven vertical levels in amorphous oxides were 0.9 eV from measured absorption, photoemission and detrapping energies (root mean square), which misses our bar of 0.6, though an absorption also has the attraction that these leave out. The error in a change was 1.2 eV, against 2.1 for predicting none. HSE06's thermodynamic levels in two silicate glasses failed against redox potentials in melts: under 80% of pairs were in order, and changes were worse than predicting none. A melt compensates each charge and these cells don't, and the errors follow the defect's charge, by about 1 eV for each unit.", "definitions": "A level is the Fermi level at which two relaxed charges are equal in energy, whatever barrier lies between them. A vertical level keeps the atoms of its first charge, and has no attraction between electron and hole. Each method's edges are its own highest filled and lowest empty levels of the same cell with nothing added. They can be tail states, and they and the film's own traps can lie on the miscoordinated atoms that a fast quench leaves. U is the level at which a charge gains an electron less that at which it loses one. It is given only at sites where every carrier is on or beside the defect, and the spin on the B changes in both steps with no bond between anions made or broken, so its mean needn't be the difference of the mean levels. A carrier counts as spread if under about half of it lies in a sphere of 15 atoms' volume. So small a cell can't hold a shallow, hydrogen-like state. A state with no unpaired electron is spin-restricted. Each method has its own state of each charge, which is the lowest that it found, except that one with a spread carrier has to be 0.7 eV lower to count, and one with a carrier trapped elsewhere 0.5 eV. Charges that weren't tried can be lower, as the film itself can trap further carriers. A bond is any contact within 0.45 Å of the covalent radii's sum that no third atom bridges at over 80°. Formation energies have the Fermi level at the method's own valence edge, and exchange atoms with α-rhombohedral B. They leave out what the glass itself gained, where undoing the defect shows a gain. If the B held all the change, its formal valence would be the charge. An atom's spin or share is that in its Voronoi cell.", "charges_tried": ["+3", "+2", "+1"], "site": "1 of 6", "place_angstrom": [0.34, 2.57, 1.52], "the_host_cells_atoms_by_number_of_bonds_in_r2scan": {"Al": {"4": 6, "5": 12, "6": 2}, "O": {"3": 49, "4": 20, "5": 1}, "Zr": {"5": 1, "6": 5, "7": 11, "8": 3}}, "structure_before_relaxing_made_from_the_r2scan_host": {"lattice_angstrom": [[10.687, 0.014, -0.02], [0.013, 10.925, -0.003], [-0.019, -0.003, 10.468]], "positions_angstrom": {"Al1": [6.76, 8.61, 7.38], "Al2": [6.93, 5.65, 7.02], "Al3": [1.57, 10.05, 5.78], "Al4": [-0.47, 3.11, 3.59], "Al5": [4.49, 10.68, 9.73], "Al6": [6.2, 10.56, 2.06], "Al7": [4.22, 9.47, 6.69], "Al8": [9.28, 9.75, 7.52], "Al9": [1.66, 5.19, 5.63], "Al10": [7.29, 9.53, 4.71], "Al11": [7.59, 9.87, 10.31], "Al12": [4.49, 6.7, 8.56], "Al13": [7.41, 6.09, 4.16], "Al14": [9.52, 4.32, 1.08], "Al15": [3.92, 2.64, 0.07], "Al16": [1.07, 5.98, 2.55], "Al17": [9.47, 0.79, 5.26], "Al18": [6.32, 3.26, 4.87], "Al19": [4.49, 6.58, 5.16], "Al20": [0.92, 8.93, 2.6], "O21": [3.4, 10.61, 5.44], "O22": [5.0, 8.1, 7.64], "O23": [8.96, 2.8, 2.08], "O24": [4.42, 8.3, 1.84], "O25": [9.03, 2.48, 4.87], "O26": [7.28, 6.44, 2.33], "O27": [1.85, 5.67, 0.85], "O28": [8.64, 0.37, 6.73], "O29": [8.76, 5.89, 5.44], "O30": [1.59, 9.46, 4.12], "O31": [7.3, 7.07, 8.02], "O32": [1.84, 4.18, 7.26], "O33": [-0.1, 4.56, 2.58], "O34": [3.35, 9.39, 9.82], "O35": [4.6, 3.74, 5.22], "O36": [5.9, 10.43, 0.28], "O37": [7.5, 9.87, 8.48], "O38": [0.56, 0.66, 5.73], "O39": [7.86, 1.96, 8.69], "O40": [0.34, 3.85, 5.24], "O41": [8.67, 10.65, 4.12], "O42": [4.57, 6.05, 3.49], "O43": [3.37, 0.95, -0.08], "O44": [6.15, 1.55, 5.48], "O45": [7.76, 4.23, 10.83], "O46": [3.23, 2.04, 6.56], "O47": [9.56, 6.17, 0.76], "O48": [4.72, 6.81, 10.28], "O49": [3.39, 5.73, 6.22], "O50": [5.83, 9.82, 3.61], "O51": [10.38, 10.58, 8.75], "O52": [10.85, 1.46, 3.15], "O53": [6.22, 6.38, 5.51], "O54": [2.86, 2.98, 1.46], "O55": [1.32, 1.43, 8.67], "O56": [3.83, 11.28, 2.9], "O57": [-0.14, 3.57, 10.28], "O58": [8.04, 7.96, 3.96], "O59": [2.02, 7.59, 2.29], "O60": [8.65, 0.41, 0.11], "O61": [5.28, 2.63, 3.27], "O62": [5.44, 5.22, 8.05], "O63": [10.5, 7.3, 3.24], "O64": [6.11, 9.84, 6.15], "O65": [4.06, 8.25, 5.14], "O66": [10.73, 9.19, 6.3], "O67": [0.7, 6.62, 6.08], "O68": [2.1, 5.26, 3.86], "O69": [5.67, 2.58, 10.62], "O70": [5.45, 2.52, 7.94], "O71": [8.13, 8.13, -0.07], "O72": [1.08, 8.46, 9.91], "O73": [8.28, 4.87, 8.16], "O74": [7.13, 3.94, 6.31], "O75": [0.46, 0.96, 0.63], "O76": [10.11, 9.51, 1.95], "O77": [4.85, 10.79, 8.02], "O78": [7.09, 1.13, 2.26], "O79": [2.7, 6.63, 8.82], "O80": [5.02, 4.55, 1.55], "O81": [10.09, 2.78, 7.62], "O82": [0.17, 5.92, 8.7], "O83": [8.25, 8.75, 6.21], "O84": [7.69, 9.65, 1.75], "O85": [3.33, 3.76, 9.31], "O86": [1.99, 10.05, 1.59], "O87": [2.6, 2.41, 3.89], "O88": [2.4, 9.23, 7.21], "O89": [7.17, 4.32, 3.7], "O90": [9.74, 8.08, 8.17], "Zr91": [3.94, 3.85, 7.23], "Zr92": [2.01, 1.23, 2.18], "Zr93": [6.78, 3.53, 9.09], "Zr94": [1.47, 4.69, 9.6], "Zr95": [6.59, 0.8, 7.35], "Zr96": [9.14, 0.49, 2.08], "Zr97": [9.2, 3.98, 6.33], "Zr98": [3.71, 4.08, 3.12], "Zr99": [3.67, 9.29, 3.45], "Zr100": [9.92, 1.6, 9.38], "Zr101": [9.8, 7.68, 5.22], "Zr102": [2.82, 7.72, 0.36], "Zr103": [8.96, 6.59, 9.25], "Zr104": [1.26, 2.2, 6.86], "Zr105": [5.43, 6.49, 1.69], "Zr106": [4.16, 1.43, 4.74], "Zr107": [1.51, 10.52, 9.91], "Zr108": [8.81, 7.86, 1.89], "Zr109": [6.8, 3.1, 1.9], "Zr110": [1.06, 7.73, 7.9], "B111": [0.34, 2.57, 1.52]}}, "gap_in_hse06_ev": 5.54, "gap_in_r2scan_ev": 4.32, "levels": [{"charges": "+3/+2", "above_valence_edge_in_hse06_ev": 4.14, "below_conduction_edge_in_hse06_ev": 1.4, "above_valence_edge_in_r2scan_ev": 3.2}, {"charges": "+2/+1", "above_valence_edge_in_hse06_ev": 3.36, "below_conduction_edge_in_hse06_ev": 2.18, "above_valence_edge_in_r2scan_ev": 2.56}, {"charges": "+3/+1", "above_valence_edge_in_hse06_ev": 3.75, "below_conduction_edge_in_hse06_ev": 1.79, "above_valence_edge_in_r2scan_ev": 2.88}], "vertical_levels": [{"from_charge": "+2", "to_charge": "+3", "above_valence_edge_in_hse06_ev": 2.18, "below_conduction_edge_in_hse06_ev": 3.36}, {"from_charge": "+2", "to_charge": "+1", "above_valence_edge_in_hse06_ev": 5.09, "below_conduction_edge_in_hse06_ev": 0.45}, {"from_charge": "+1", "to_charge": "+2", "above_valence_edge_in_hse06_ev": 1.58, "below_conduction_edge_in_hse06_ev": 3.97}], "u_by_charge_in_hse06_ev": {"+2": -0.78}, "states_in_hse06": [{"charge": "+3", "unpaired_electrons": 0, "lowest_of_the_charges_tried_at_fermi_levels": "below 3.75 eV", "formation_energy_in_r2scan_ev": -6.23, "correction_included_in_hse06_ev": 1.09, "bonds_of_the_added_B": "O at 1.44, O at 1.49, O at 1.49, O at 1.52 Å", "other_minima": [{"uncorrected_energy_over_this_in_hse06_ev": 0.08, "unpaired_electrons": 0}], "unpaired_electrons_tried_in_either_method": [0], "starts": {"HSE06": 2, "r²SCAN": 11}, "largest_force_ev_per_angstrom": 0.037, "relaxed_positions_of_atoms_that_moved_over_0.15_angstrom": {"Al4": [-0.19, 3.31, 3.74], "Al6": [5.94, 10.54, 2.09], "Al8": [9.25, 9.62, 7.44], "Al11": [7.38, 9.77, 10.27], "Al14": [9.42, 4.57, 1.17], "O23": [9.08, 2.58, 1.74], "O25": [9.23, 2.48, 4.79], "O28": [8.78, 0.43, 6.91], "O30": [1.65, 9.62, 4.03], "O33": [-0.38, 4.78, 2.76], "O34": [3.19, 9.46, 9.83], "O36": [5.75, 10.38, 0.27], "O38": [0.59, 0.77, 5.61], "O50": [5.82, 9.66, 3.64], "O51": [10.25, 10.28, 8.8], "O52": [11.23, 2.22, 2.49], "O54": [3.03, 3.11, 1.44], "O55": [1.19, 1.16, 8.59], "O56": [4.1, 11.16, 2.78], "O57": [0.04, 3.57, 10.83], "O59": [2.04, 7.75, 2.3], "O60": [8.41, 0.29, -0.01], "O66": [10.64, 9.3, 6.14], "O75": [-0.01, 1.17, 0.49], "O78": [6.95, 1.1, 2.21], "O80": [5.15, 4.59, 1.64], "O84": [7.54, 9.62, 1.75], "O86": [1.74, 10.31, 1.5], "O87": [2.75, 2.31, 3.82], "O90": [9.77, 7.92, 7.96], "Zr92": [2.42, 1.27, 2.07], "Zr96": [8.85, 0.35, 1.95], "Zr100": [9.62, 1.23, 9.0], "Zr107": [1.35, 10.43, 9.93], "B111": [-0.19, 2.39, 1.23]}}, {"charge": "+2", "unpaired_electrons": 1, "carriers": "on or beside the defect", "formation_energy_in_r2scan_ev": -3.03, "correction_included_in_hse06_ev": 0.51, "bonds_of_the_added_B": "O at 1.41, O at 1.42, O at 1.44, Zr at 2.47 Å", "atoms_with_most_spin": [{"atom": "B111", "spin": 0.36}, {"atom": "Zr100", "spin": 0.3, "from_the_added_atom_angstrom": 2.5, "bonds": "O at 2.02, O at 2.09, O at 2.11, O at 2.12, O at 2.28, O at 2.34, B at 2.47, O at 2.52 Å"}], "other_minima": [{"uncorrected_energy_over_this_in_hse06_ev": 0.25, "unpaired_electrons": 1, "carriers": "some trapped elsewhere in the film"}, {"uncorrected_energy_over_this_in_hse06_ev": 0.39, "unpaired_electrons": 1}], "unpaired_electrons_tried_in_either_method": [1], "starts": {"HSE06": 3, "r²SCAN": 20}, "largest_force_ev_per_angstrom": 0.018, "relaxed_positions_of_atoms_that_moved_over_0.15_angstrom": {"Al4": [-0.15, 3.12, 3.8], "Al8": [9.29, 9.6, 7.44], "Al14": [9.47, 4.51, 1.16], "O23": [9.24, 2.6, 1.45], "O28": [8.79, 0.4, 6.87], "O33": [-0.23, 4.56, 2.71], "O39": [7.7, 1.89, 8.65], "O40": [0.45, 3.84, 5.35], "O51": [10.43, 10.23, 8.71], "O55": [1.22, 1.24, 8.59], "O57": [0.06, 3.7, 10.57], "O60": [8.69, 0.23, 0.06], "O75": [0.37, 1.25, 0.56], "O86": [1.8, 10.21, 1.49], "O90": [9.72, 7.92, 8.02], "Zr94": [1.59, 4.81, 9.62], "Zr100": [9.65, 1.16, 8.91], "B111": [-0.41, 2.43, 0.48]}}, {"charge": "+1", "unpaired_electrons": 0, "carriers": "on or beside the defect", "lowest_of_the_charges_tried_at_fermi_levels": "above 3.75 eV", "formation_energy_in_r2scan_ev": -0.47, "correction_included_in_hse06_ev": 0.15, "bonds_of_the_added_B": "O at 1.38, O at 1.38, Zr at 2.28 Å", "other_minima": [{"uncorrected_energy_over_this_in_hse06_ev": 1.15, "unpaired_electrons": 2}], "unpaired_electrons_tried_in_either_method": [0, 2], "starts": {"HSE06": 2, "r²SCAN": 31}, "largest_force_ev_per_angstrom": 0.017, "relaxed_positions_of_atoms_that_moved_over_0.15_angstrom": {"Al8": [9.28, 9.58, 7.43], "O27": [1.96, 5.78, 0.94], "O39": [7.65, 1.86, 8.62], "O51": [10.41, 10.22, 8.71], "O55": [1.24, 1.17, 8.48], "O57": [0.21, 3.71, 10.67], "O75": [0.76, 1.38, 0.53], "O86": [1.83, 10.2, 1.48], "O90": [9.71, 7.9, 8.02], "Zr94": [1.65, 4.89, 9.65], "Zr100": [9.55, 1.13, 8.86], "B111": [0.01, 2.37, -0.06]}}]}